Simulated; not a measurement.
{"formula": "HgZn2In2Cl6", "space_group": "P-1", "property": "relaxed structure and formation energy", "method": {"name": "r²SCAN+rVV10", "program": "dft"}, "notes": ["DFT took every step of the relaxation. No distortion of lower symmetry was looked for, except any that an order of spins or orbitals brings, so the crystal may be unstable against one.", "The values with spin–orbit coupling rest on a further run, with no atom moved. All the others leave it out.", "The hull is built from a list of measured and predicted phases of these elements, in the same method. Most of those were relaxed by a learned potential and then loosely by DFT, which in a few left the potential's cell as it was.", "A label such as Cl1 counts that element's sites, in the structure's order.", "Our list of phases has no other structure of this formula, so none was compared.", "The gap of a halide in r²SCAN+rVV10 is typically 25 to 35% too narrow, by our tests."], "caution": "Some of these results are doubtful; see the notes after them.", "structure": {"cell": {"a": 6.805, "b": 6.085, "c": 7.13, "alpha": 86.01, "beta": 85.59, "gamma": 94.65}, "sites": [["Hg", "1a", 0, 0, 0], ["Zn", "2i", 0.4318, 0.5973, 0.1996], ["In", "2i", -0.1765, 0.1213, 0.3913], ["Cl", "2i", 0.2735, 0.5153, 0.9259], ["Cl", "2i", 0.4439, 0.9591, 0.2454], ["Cl", "2i", 0.2526, 0.4218, 0.4481]], "relaxed_in": "r²SCAN+rVV10", "before_relaxation": {"source": "a calculated one from the Alexandria database", "space_group": "P-1", "cell": {"a": 7.045, "b": 7.791, "c": 7.943, "alpha": 80.78, "beta": 73.27, "gamma": 76.64}, "sites": [["Hg", "1a", 0, 0, 0], ["Zn", "2i", 0.4992, 0.6503, 0.3293], ["In", "2i", 0.0117, 0.2683, 0.2703], ["Cl", "2i", 0.2818, 0.4295, 0.9233], ["Cl", "2i", 0.2868, 0.9079, 0.3788], ["Cl", "2i", 0.3072, 0.424, 0.4558]]}}, "values": {"formation_energy_eV_per_atom": -1.106, "energy_above_hull_meV_per_atom": 40, "cohesive_energy_eV_per_atom": 2.68, "band_gap_eV": 1.98, "gap_is_direct": false, "least_direct_gap_eV": 2.36, "density_g_per_cm3": 4.39, "volume_Å3_per_atom": 26.6, "magnetic_order": "none", "formation_energy_with_spin_orbit_eV_per_atom": -1.097, "band_gap_with_spin_orbit_eV": 1.92, "least_direct_gap_with_spin_orbit_eV": 2.3, "dimensions_of_bonding": 3, "is_polar": false, "nearest_neighbours_Å": {"Zn–Cl": 2.23, "In–Cl": 2.98, "Hg–In": 3.11}, "neighbours": {"Hg": "2 In at 3.11 Å (180° apart)", "Zn": "4 Cl at 2.23 to 2.36 Å [ZnCl₄ tetrahedron, angles 92 to 124°]", "In": "6 Cl at 2.98 to 3.41 Å, 1 Hg at 3.11 Å and 1 In at 3.34 Å", "Cl1": "2 Zn at 2.31 and 2.36 Å (88° apart) and 1 In at 3.20 Å", "Cl2": "1 Zn at 2.24 Å and 2 In at 2.98 and 3.04 Å", "Cl3": "1 Zn at 2.23 Å and 3 In (1 at 3.15, 1 at 3.38 and 1 at 3.41 Å)"}, "shortest_distances_of_other_pairs_Å": {"Zn–Zn": 3.26, "Zn–In": 3.85}, "lowest_mixture_of_other_formulas": [{"formula": "ZnCl2", "space_group": "P4_2/nmc", "share_of_atoms": 0.545, "formation_energy_eV_per_atom": -1.424, "structure_is_from": "the Materials Project"}, {"formula": "In7Cl9", "space_group": "Pa-3", "share_of_atoms": 0.323, "formation_energy_eV_per_atom": -1.137, "structure_is_from": "the Materials Project"}, {"formula": "HgIn", "space_group": "R-3m", "share_of_atoms": 0.074, "formation_energy_eV_per_atom": -0.027, "structure_is_from": "the Materials Project"}, {"formula": "Hg15In", "space_group": "P4/mmm", "share_of_atoms": 0.058, "formation_energy_eV_per_atom": -0.006, "structure_is_by_analogy": true}], "energy_above_that_mixture_meV_per_atom": 40}, "notes_on_the_results": {"notes": ["The crystal's relaxation moved far from the starting structure.", "Through its 4 Cl, Zn shares edges with 1 Zn and 1 In, and corners with 5 In. Through its 6 Cl, In shares edges with 1 Zn and 3 In, and corners with 5 Zn and 2 In (In–Cl–In 136°). That count leaves out Hg.", "Started from a learned potential's guess instead, DFT relaxes the crystal into another form, which isn't clearly lower.", "The formation energy is relative to solid Hg, hcp Zn, fcc In and Cl₂ molecules.", "No moments survive from a start with parallel spins.", "The band gap is indirect, from a point near k = (0.13, −0.2, 0.42) to Γ. The least direct gap lies at the zone-boundary point k = (0.5, 0, 0.5). Here k is in the reciprocal axes of the conventional cell."], "on_the_method": {"known_error": "On compounds with a large volume per atom in our tests, it missed measured formation enthalpies by 0.06 eV per atom and volumes by 1.7% on average. Its competing phases and elements may have used any of our builds. Put on one zero, their energies agreed within 0.13 meV per atom in nine of ten, but about one magnetic run in fifty ended in another state."}}, "run_times": {"relaxation_and_ground_state": ["The learned potential PET-MAD, first guess at the structure, which DFT may not use (11 atoms): 15 s on 4 vCPUs (AMD EPYC).", "r²SCAN+rVV10 single point, 2 runs (11 atoms, 36 k-points, spin-polarised): 16 to 17 s each on 16 vCPUs (Intel Xeon).", "r²SCAN+rVV10 single point (11 atoms, 24 k-points): 10 s on 4 vCPUs (Intel Xeon).", "r²SCAN+rVV10 relaxation, 7 runs (11 atoms): from 11 s (24 k-points, 4 steps) to 37 s (36 k-points, 16 steps) on 16 vCPUs (Intel Xeon), summing to 2.6 min.", "r²SCAN+rVV10 single point with band energies, 3 runs (11 atoms, 36 k-points): from 9 s (bands at 140 k-points) to 11 s (bands at 45 k-points) on 16 vCPUs (Intel Xeon), summing to 29 s.", "r²SCAN+rVV10+SOC single point with band energies (11 atoms, 24 k-points, bands at 15 k-points): 29 s on 16 vCPUs (Intel Xeon).", "Together these used 68 vCPU-minutes."]}}